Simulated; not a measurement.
{"formula": "ZnSiO3", "space_group": "R-3", "property": "Bader charges", "method": {"name": "r²SCAN, with Bader's analysis of the density", "program": "our DFT code", "known_error": "In our tests on over 100 crystals, our DFT code's and VASP's mean charges of an element differed by 0.01 e in the median, and by about 0.3 e at most, in perchlorates, where our DFT code's match a calculation with all the electrons."}, "notes": ["A Bader charge is not an oxidation state: in a salt it's usually smaller, and in an alloy it also counts how the atoms share the space.", "Our own script averages the atoms' charges, and gives any maximum of the density on a bond between two like atoms of a non-metal or metalloid to those atoms.", "The remaining notes are on the crystal's structure and ground state.", "The gap in r²SCAN is typically 20 to 30% too narrow, by our tests."], "values": {"mean_charges_e": {"Zn": 1.39, "Si": 3.32, "O": -1.57}, "mean_basin_volumes_Å3": {"Zn": 8.7, "Si": 2.5, "O": 11.2}}, "structure": {"cell": {"a": 4.748, "c": 13.774}, "sites": [["Zn", "6c", 0, 0, 0.132], ["Si", "6c", 0, 0, 0.3397], ["O", "18f", 0.0091, 0.3816, 0.9281]], "relaxed_in": "r²SCAN", "starting_structure": "a calculated one from the Open Quantum Materials Database"}, "ground_state": {"method": "r²SCAN", "program": "our DFT code", "energy_above_hull_meV_per_atom": 115, "magnetic_order": "none"}, "notes_on_the_results": {"notes": ["The remaining notes are on the crystal's structure and ground state.", "Another structure of this formula, a measured one (COD 2106565) in space group C2/c, lies 88 meV per atom below the crystal."]}, "run_times": {"this_property": ["Our DFT code, r²SCAN single point with Bader charges (10 atoms, 448 k-points): 16 s on 4 vCPUs (AMD EPYC)."]}}